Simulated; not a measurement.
{"step": "Hf(NH)F* → Hf(HF)N*", "face": "HfN(100)", "about": "Part of a network of reactions for the thermal atomic layer deposition of HfN on itself. The slab was cut from the crystal at rev-vdW-DF2's lattice (a = 4.529 Å), and is 6.9 Å thick, with its lowest 50% of atoms held and Hf and N outermost. In rev-vdW-DF2 it had the lowest surface energy of 6 endings with the film's own formula, of 6 low-index faces that aren't polar, each in its smallest cell. In rev-vdW-DF2's tests of this slab with Cl, CO and an adatom, a finer k-mesh than the energies' moved an energy of adsorption by up to 0.02 eV (1.1%), a wider cell (where the site was the same) by 0.01 eV (0.6%), and more held layers by 0.07 eV (3.0%), where the percentages are of those energies' mean size. Its low work function can bring the program's warning of density in the vacuum, but 7.5 Å more vacuum moved the energies of NH₃, NH₂ and Br by at most 0.001 eV (0.1% of their binding). Vibrations are taken on a rigid slab, so by the reduced mass the stretch of a bond to one of its N, other than H's, can be a quarter or more too low.", "method": "Plane-wave PAW DFT in our DFT code. rev-vdW-DF2 made the structures and vibrations, from starts that learned potentials proposed, and r²SCAN+rVV10, optB88-vdW and RPBE are single points on those structures. optB88-vdW is close kin to rev-vdW-DF2, so their agreement shows little, and RPBE has no dispersion, so it binds large fragments too weakly. A star marks what is adsorbed. Each fragment is alone in its cell on a clean face, where a film that grows is crowded and rough. Energies are electronic, with no zero-point energy unless they say so. The slab is Hf40N40, with its lowest 40 atoms held, in a cell of 1.03 nm² by 25 Å, with a dipole correction. Its k-mesh is 2×2 shifted for structures and 3×3 for energies, which are extrapolated from a Gaussian smearing of 0.2 eV. Each energy had a search for lower electronic states. rev-vdW-DF2's also tested for a magnet, and the other methods have spin only where it found one. Wavenumbers are with the slab held still, so by the reduced mass the stretch of a bond to one of its atoms is too low, by up to about half where that atom is much the lighter. Reactants and products are each at their lowest found, and apart, from runs that aren't among those timed here. Atoms count as bonded within 1.22 times the sum of their covalent radii plus 0.1 Å, and hollows of different stacking aren't told apart.", "search": "The learned potential PET-MAD began 36 scans and 80 guesses with the bonds half made, and refined the lowest. DFT tried 1 of the lowest paths, and a lower one may exist. Moves between sites and conformers are taken to be faster than the step. One calculator jumped between all these structures, which is the likely cause of any warning on its trajectory's energy.", "known_errors": ["Against 15 barriers of small molecules on Ru, Rh, Ir and NiAl, derived from measurements (three are those of functionals that match molecular beams, one of them RPBE), the mean absolute error was 0.41 eV (46% of the mean size) in rev-vdW-DF2, 0.50 (55%) in r²SCAN+rVV10, 0.35 (39%) in optB88-vdW and 0.16 (18%) in RPBE. On average rev-vdW-DF2 put the 7 from the gas 0.56 eV (77%) too low, the 5 splittings on the surface 0.29 eV (31%) too low and the 3 recombinations 0.28 eV (22%) too high. In rev-vdW-DF2, 29 differences between them of over 0.2 eV (0.87 on average) were 58% off, and 86% had the right sign. So rev-vdW-DF2 missed our pass mark (0.2 eV and 25%, with differences under 50% off and 85% right in sign). RPBE met it. Trends between faces are barely tested. No measured case had a halogen, a precursor or a large ligand, or was on Mo or a silicide.", "In all 26 whole reactions that were checked against tabulated enthalpies (of metal halides, carbonyls and RuO₄), all four methods put the way from the gaseous precursor to the film too far uphill, by a mean 1.6 to 1.9 eV a molecule (47% to 57% of the mean size). Their spread doesn't show this error, and how it's shared among the steps is unknown.", "A random 162 steps were searched again on PET-MAD alone, about three times as hard and from another seed. In rev-vdW-DF2 its top was over 0.1 eV lower (about 14% of a typical barrier) in 24, and that much higher in 11. Only 10 of the lower ones were converged saddles that lead to the products, and those were at most 0.5 eV lower.", "As a test of the program alone, VASP made r²SCAN+rVV10 single points on the same structures for 1099 steps of smaller fragments without spin. Its barriers differed from our DFT code's by a mean 0.004 eV (0.6% of their mean size), and by at most 0.03."], "outcome": "On the lowest proposed path DFT found no saddle, and its products relaxed straight back to the reactants. The path may rise further, so the barrier is a lower bound for it. The top is no stationary point: DFT relaxed it with its reacting coordinates held where PET-MAD's path was highest, and with springs on any other bond within the adsorbate that was about to part.", "in_rev-vdW-DF2": {"apart": {"Hf(NH)F*": "Hf to 4 Hf and 1 N; F to 1 Hf; N to 1 Hf"}, "along_the_path": {"before": {"eV_against_the_top_on_the_structures_mesh": -2.79, "parting_N3–H4_Å": 1.02, "forming_F2–H4_Å": 3.71, "bonded": "Hf to 4 Hf and 1 N; N to 1 Hf"}, "top": {"eV_against_the_top_on_the_structures_mesh": 0.0, "parting_N3–H4_Å": 2.66, "forming_F2–H4_Å": 0.94, "bonded": "Hf to 4 Hf and 1 N; N to 1 Hf"}}, "at_the_top": {"bonds_to_the_slab_Å": {"Hf1–N(s)": [2.13], "Hf1–Hf(s)": [2.99, 3.18, 3.19, 3.27], "N3–Hf(s)": [2.01]}, "own_bonds_Å": {"Hf1–F2": 2.4, "Hf1–N3": 1.88, "F2–H4": 0.94}, "bader_charge_e": -0.42, "bader_charges_e": {"Hf1": 1.07, "F2": -0.76, "N3": -1.45, "H4": 0.72}, "work_function_eV": {"clean": 2.87, "with_it": 2.96}, "d_band_centre_of_the_bonded_atoms_when_clean_eV": 1.44, "largest_move_of_a_slab_atom_Å": 0.32, "wavenumbers_cm-1": "257i 227i 46 79 91 143 192 200 267 596 737 3767", "structure_Å": "Hf1 0.00 0.00 2.12; F2 0.03 -0.02 4.52; N3 -0.84 -1.68 2.15; H4 -0.37 -0.86 4.63; Hf(s) 2.12 -0.96 -0.05; Hf(s) -1.02 -2.03 0.18; Hf(s) 1.08 2.14 -0.10; Hf(s) -2.04 1.12 -0.05; N(s) 0.03 0.06 -0.01"}}, "notes": ["Hf(HF)N* has no energy, as it relaxed to HfHNF*."], "run_times": ["a search for a fragment's poses with the learned potential PET-MAD (84 atoms): 709 s on 16 vCPUs (Intel Xeon).", "a search for a step's saddles with the learned potential PET-MAD (84 atoms): 519 s on 16 vCPUs (AMD EPYC).", "rev-vdW-DF2 search for a saddle and its ends in our DFT code, with the learned potential PET-MAD choosing the steps (84 atoms): 894 s on 16 vCPUs (AMD EPYC).", "rev-vdW-DF2 relaxation of a slab in our DFT code (80 atoms): 41 s on 16 vCPUs (AMD EPYC).", "rev-vdW-DF2 single point on a slab in our DFT code, with a search for lower electronic states, 3 runs (80 to 84 atoms): 50 to 1,453 s each on 16 vCPUs (AMD EPYC, Intel Xeon).", "r²SCAN+rVV10 single point on a slab in our DFT code, with a search for lower electronic states, 2 runs (80 to 84 atoms): 185 to 355 s each on 16 vCPUs (AMD EPYC, Intel Xeon).", "optB88-vdW single point on a slab in our DFT code, with a search for lower electronic states, 2 runs (80 to 84 atoms): 68 to 115 s each on 16 vCPUs (AMD EPYC).", "RPBE single point on a slab in our DFT code, with a search for lower electronic states, 2 runs (80 to 84 atoms): 60 to 114 s each on 16 vCPUs (AMD EPYC, Intel Xeon).", "rev-vdW-DF2 force constants of an adsorbate by finite differences in our DFT code (84 atoms): 930 s on 16 vCPUs (Intel Xeon)."]}